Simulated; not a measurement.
{"material": "amorphous Ge₁₃Sb₈Te₇₉", "nominal_atomic_percent": {"Ge": 13.0, "Sb": 8.0, "Te": 79.0}, "how_its_cells_were_made": "A learned potential (a NEP) cooled 6 melts of about 100 atoms (starting temperature 1200 K) at 0.7 K/ps, under 0.3 GPa, and another, PET-MAD, annealed them. VASP, in r²SCAN+rVV10 without spin, then relaxed each glass's atoms and volume at 0 K. The melts were cooled under a load, which was chosen to bring six trial glasses near their measured densities. So fast a quench leaves more disorder than a real glass has, and the composition may really crystallise or unmix.", "cell": "Number 2 of 6. One cell's values scatter about the glass's.", "atoms_in_the_cell": {"Ge": 13, "Sb": 8, "Te": 79}, "structure": {"method": "A learned potential's quench, last relaxed in r²SCAN+rVV10 by our DFT code.", "cubic_cell_side_angstrom": 15.139, "positions_angstrom": {"Ge": [[7.73, 10.56, 0.75], [5.3, 4.19, 12.61], [4.81, 4.99, 5.35], [1.18, 9.07, 9.91], [5.04, 2.36, 9.49], [2.02, 6.93, 12.82], [1.87, 2.69, 4.68], [4.82, 1.26, 2.3], [6.18, 10.93, 12.23], [15.0, 0.82, 9.15], [7.65, 0.77, 4.46], [8.58, 9.29, 4.33], [1.82, 3.07, 7.11]], "Sb": [[14.72, 11.74, 0.45], [12.74, 2.4, 6.25], [7.89, 2.09, 0.51], [0.82, 14.64, 3.27], [8.6, 9.9, 8.99], [10.95, 8.35, 5.42], [5.07, 8.85, 14.17], [4.88, 12.99, 0.15]], "Te": [[14.59, 10.04, 2.75], [1.51, 9.12, 14.37], [11.97, 11.0, 5.51], [10.65, 2.01, 8.54], [0.31, 10.69, 11.75], [10.32, 0.71, 4.38], [12.98, 12.01, 9.6], [5.52, 1.68, 13.89], [13.99, 7.18, 7.11], [15.01, 9.74, 7.69], [3.36, 0.52, 4.48], [5.06, 15.03, 10.28], [3.26, 3.81, 10.71], [2.59, 9.2, 5.45], [12.32, 2.12, 10.76], [12.12, 14.17, 11.07], [3.04, 4.53, 3.3], [6.94, 7.65, 3.05], [14.62, 3.42, 8.24], [6.47, 14.24, 2.85], [10.67, 2.7, 2.47], [7.29, 0.44, 11.93], [7.85, 8.28, 14.62], [0.85, 6.16, 5.47], [6.91, 0.03, 6.88], [12.9, 0.42, 0.37], [5.3, 10.64, 1.75], [10.65, 5.35, 0.21], [1.41, 1.37, 11.44], [6.62, 5.71, 8.84], [13.41, 5.58, 14.4], [6.58, 2.98, 3.59], [3.83, 9.55, 9.72], [0.3, 13.34, 6.07], [6.73, 12.12, 9.82], [8.36, 12.86, 5.85], [0.01, 3.22, 13.1], [2.41, 0.74, 8.03], [4.44, 7.26, 11.77], [6.82, 10.5, 5.94], [12.05, 5.0, 11.32], [13.29, 8.96, 13.04], [2.83, 5.55, 7.37], [14.57, 2.53, 3.86], [3.66, 12.12, 8.28], [12.42, 8.41, 2.1], [7.62, 4.88, 0.23], [0.45, 6.67, 10.73], [10.4, 14.34, 15.01], [7.24, 3.49, 10.55], [13.15, 14.77, 6.82], [5.21, 7.84, 5.27], [2.19, 4.74, 14.29], [10.95, 8.09, 8.27], [9.28, 13.6, 10.39], [9.58, 4.8, 12.83], [4.27, 6.61, 0.73], [0.88, 1.34, 1.02], [9.86, 1.64, 13.62], [5.62, 2.79, 6.98], [13.73, 5.99, 2.02], [10.58, 12.22, 7.71], [0.82, 12.58, 8.92], [2.17, 12.32, 2.33], [10.9, 8.1, 11.86], [9.81, 10.72, 11.48], [7.56, 12.53, 14.1], [7.58, 7.66, 10.63], [3.19, 11.84, 5.4], [10.62, 5.08, 8.29], [10.84, 5.07, 4.03], [13.25, 13.52, 2.16], [8.94, 4.96, 6.05], [0.04, 14.29, 12.68], [9.59, 10.96, 2.52], [2.09, 8.02, 1.77], [2.18, 14.83, 14.39], [3.84, 12.21, 12.79], [12.19, 11.27, 14.17]]}}, "density": {"method": "The volume that VASP's r²SCAN+rVV10 gave after the learned potential's quench.", "known_error": "It was about 4% under the measured density in 32 chalcogenide glasses and films.", "g_per_cm3": 5.74}, "thermal_conductivity": {"method": "Calculated by the harmonic theory of Allen and Feldman, in r²SCAN+rVV10 without spin, by our plane-wave PAW DFT code. That relaxed the cell's atoms again at its volume, to 0.003 eV/Å, and found its force constants by perturbation theory, at 300 eV and Γ. They were interpolated to 4×4×4 wavevectors. The long-ranged forces of the Born charges are left out in this cell, where the filled and empty levels at that k-point, which may be a defect's, lie within 0.5 eV, and the levels there are smeared by 0.05 eV. A mode's diffusivity sums its couplings to the others by the heat flux, and we gave that sum's delta function a Gaussian's standard deviation of 0.27 meV, which is four spacings of the lower half of the modes. The modes have Bose–Einstein statistics, and the structure is frozen at every temperature. Anharmonicity, the long free paths of sound waves, any electrons' heat and a film's interfaces are left out.", "known_error": "It usually reads low, and it failed its check on changes. For about 35 chalcogenide glasses and films at room temperature, it gave a median of about 0.75 of the measured value, and 0.6 to 1.15 for eight in ten. Most bulk selenides read about 0.7, as did Ge₂Sb₂Te₅, the best-measured film, while one laboratory's films and two Te-rich glasses mostly read high. It followed the changes among bulk Ge–Ga–Se glasses, but among like tellurides it did worse than assuming none. Other temperatures are unchecked, and many such glasses soften or crystallise below 600 K.", "cautions": ["Some of these results are doubtful; see the notes after them."], "at_300_k_w_per_m_k": 0.144, "along_x_y_and_z_at_300_k_w_per_m_k": [0.147, 0.149, 0.136], "by_temperature_w_per_m_k": {"100 K": 0.135, "150 K": 0.141, "200 K": 0.142, "250 K": 0.143, "300 K": 0.144, "400 K": 0.144, "500 K": 0.145, "600 K": 0.145}, "notes_on_the_results": {"cautions": ["In this cell, some interpolated modes away from Γ are imaginary, and are left out."]}}, "run_times": ["r²SCAN+rVV10 relaxation, perturbation theory and Allen–Feldman sums in our DFT code (100 atoms): 3,505 s on 16 vCPUs (AMD EPYC)."]}